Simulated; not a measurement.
{"formula": "FrZnGaF6", "space_group": "Imma", "property": "band gap", "method": {"name": "HSE06, without phonons or spin–orbit coupling, but for the values that name the coupling", "program": "dft"}, "notes": ["The change that spin–orbit coupling makes to the gap is from HSE06 made self-consistent with it.", "The remaining notes are on the crystal's structure and ground state.", "Nearly all the compounds of Fr from which the hull is built are copies of like elements' compounds, so a missing competing phase is likelier than usual."], "values": {"band_gap_eV": 6.36, "gap_type": "direct", "valence_top_at": "Γ", "conduction_bottom_at": "Γ", "least_direct_gap_eV": 6.36, "band_gap_with_spin_orbit_eV": 6.36, "least_direct_gap_with_spin_orbit_eV": 6.36}, "structure": {"cell": {"a": 7.298, "b": 7.343, "c": 10.382}, "sites": [["Fr", "4e", 0, 0.25, 0.6231], ["Zn", "4c", 0.25, 0.25, 0.25], ["Ga", "4a", 0, 0, 0], ["F", "4e", 0, 0.25, 0.3225], ["F", "4e", 0, 0.25, 0.9422], ["F", "16j", 0.1835, 0.0479, 0.1215]], "relaxed_in": "r²SCAN", "starting_structure": "a guess, made by putting other elements into another crystal's structure, with its cell estimated from like compounds, by learned potentials and a fit to DFT's volumes"}, "ground_state": {"method": "r²SCAN", "program": "dft", "energy_above_hull_meV_per_atom": 0, "band_gap_eV": 4.69, "band_gap_with_spin_orbit_eV": 4.69, "magnetic_order": "none"}, "notes_on_the_results": {"on_the_method": {"known_error": "In our tests on 19 halides to which it gave over 6 eV, HSE06 was 2 eV narrower than the measured gap on average."}}, "run_times": {"this_property": ["HSE06 single point with band energies (18 atoms, 3×3×3 k-mesh, bands at 2 k-points): 33 s on 32 vCPUs (Intel Xeon).", "HSE06 single point (18 atoms, 16 k-points): 23 s on 16 vCPUs (Intel Xeon).", "HSE06+SOC single point (18 atoms, 16 k-points): 3.4 min on 32 vCPUs (Intel Xeon).", "Together these used 2.2 vCPU-hours."]}}